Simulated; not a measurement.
{"molecule": "PH2(tBu)", "what": "How (tert-butyl)phosphine ionises, takes up an electron and breaks into ions, in the gas", "formula": "C4H11P", "ligands": {"tBu": "tert-butyl"}, "about": "Each species is calculated as one molecule in vacuum, in its lowest form found. Molecules are chosen to fill series, and some have never been made.", "series": ["The ions of MH2(tBu), in the gas", "The ions of P(tBu)X2, in the gas", "The ions of PH2X, in the gas", "The ions of PHₙ(tBu), in the gas", "Ions by the loss of H from MH2(tBu), in the gas", "Ions by the loss of X from P(tBu)X2, in the gas", "Ions by the loss of H from PH2X, in the gas", "Ions by the loss of tBu from MH2(tBu), in the gas", "Ions by the loss of tBu from P(tBu)X2, in the gas", "Ions by the loss of X from PH2X, in the gas", "Ions by the loss of tBu from PHₙ(tBu), in the gas"], "method": {"program": "PySCF 2.15.1, with density fitting. Our own code converges most of its orbitals, by direct minimisation, moves the atoms, and does some of its sums in a faster order.", "structures": "Relaxed in ωB97X-D3(BJ) and def2-TZVP (def2-SVP on C and H past 12 atoms), with core potentials beyond Kr, and with diffuse s and p functions for an anion. Differences of its forces gave the harmonic vibrations. Hirshfeld's charges and spins rest on spherical, spin-restricted Hartree–Fock atoms in their ground configurations, with fractional fillings.", "search": "A neutral's shapes, conformers and spins were searched with the learned potential OrbMol-v2, and then with DFT. Each ion was relaxed in its likely spins, first in def2-SVP, from the neutral's structure, from forms that the potential proposed and, with up to 8 atoms, from stretched and bent ones. It's the lowest form that any start reached, even if its bonds changed. Other isomers weren't searched for, and may lie lower.", "energies": "Differences of single points on those structures, with all electrons and scalar relativity (X2C), in x2c-TZVPPall with diffuse s, p and d functions (on H, x2c-TZVPall with a diffuse s). Each electronic state is the lowest found in ωB97X-D3(BJ), and the other methods start from it. Open shells are unrestricted, and so is a singlet where that was found to lower it. The main method is ωB97M-V, whose VV10 term is added after convergence, and B2GP-PLYP is a double hybrid. Each species has the spin that is lowest in ωB97M-V, unless all three other functionals put another lower. PBE0, and r²SCAN more so, tend to spread a hole or an extra electron too widely, which makes such ions too stable. An anion counts only if it holds its electron, in ωB97M-V and at its own structure, since the energy of one that doesn't depends on the basis.", "CCSD(T)": "On BHandHLYP's determinant of the same state, in x2c-QZVPPall with diffuse s to f functions (on H, x2c-TZVPPall with diffuse s and p). The empty orbitals are cut to the natural ones with fillings over about 10⁻⁴, and MP2 adds the rest. The valence is correlated, with the outer core of groups 1 to 12 and the filled d shell of groups 13 and 14. It isn't extrapolated to a complete basis.", "shared_terms": "Every method's value includes the same spin–orbit shift, from two-component X2C with Boettger's screening, in a split-valence basis, with 30% exact and 70% non-collinear Slater exchange, whose spin part is scaled where a transition metal's spin would otherwise change. In tests that scaling itself lowered a state by up to 0.14 eV (2% of an ionisation energy), and which states had it isn't recorded. The shift can also miss much of a degenerate level's lowering, which matters most in small radicals of heavy metals. Adiabatic values and thresholds are for 0 K, with the same unscaled zero-point energies. Vertical ones have none. An affinity is positive where the anion lies below the neutral.", "neutrals_whose_search_was_refined_in_PBE0-D3(BJ)_in_dft": ["PH2(tBu)", "PH(tBu)", "PH2", "tBu"]}, "checks_against_measurements": ["On 58 measured vertical ionisation energies of main-group molecules (all closed-shell, and mostly halides, hydrides and organics), ωB97M-V is off by a mean of 0.14 eV (1.3%), which passes the limit of 3% that was set beforehand, as do its trends. Its mean signed error is -0.7%, and its largest is 0.64 eV. Its differences between related molecules are 8% off, and 123 of the 123 that are clearly not zero have the right sign. The other methods' mean errors are PBE0-D3(BJ) 2.6% on 58, r²SCAN-D4 3.9% on 58, B2GP-PLYP-D3(BJ) 1.5% on 58, CCSD(T) 0.8% on 57.", "On 34 measured adiabatic ionisation energies of main-group molecules (mostly small hydrides, halides and alkyls, and none of Ga, In, Sn or Zn), ωB97M-V is off by a mean of 0.16 eV (1.6%), which passes the limit of 3% that was set beforehand, as do its trends. It had no case like this one, so this counts as unchecked.", "On 16 measured thresholds of dissociative ionisation (of halomethanes, three hydrides and three carbonyls), ωB97M-V is off by a mean of 0.25 eV (2.1%), which passes the limit of 3% that was set beforehand, as do its trends. It had no case like this one, so this counts as unchecked.", "Vertical affinities and the other thresholds have no check of their own."], "check_of_the_search": "120 of these molecules, of up to 25 atoms, were drawn at random and calculated again from other starts, with twice the search. Of 63 main-group ones, 59 kept their ionisation energies and adiabatic affinity within 0.05 eV (about 0.5% of an ionisation energy), and in 1 a value changed by over 0.2 eV or only one search found the ion. Of 57 with a transition metal, 54 kept their ionisation energies and adiabatic affinity within 0.05 eV (about 0.5% of an ionisation energy), and in none a value changed by over 0.2 eV or only one search found the ion.", "check_in_a_second_code": "Psi4 1.11 repeated ωB97M-V's single points for 56 small molecules drawn at random, from its own first guess and with no search for the electronic state. Of 99 adiabatic ionisation energies and affinities, 88 agree within 0.02 eV (about 0.2% of an ionisation energy, or 1% of an affinity), and 9 differ by over 0.1 eV. In 8 of those Psi4's total energies are the higher, as they would be if it stopped in a higher state. The median difference is 0.3 meV. ", "ionisation": {"vertical_ionisation_energy": {"eV": {"ωB97M-V": 9.23, "PBE0-D3(BJ)": 9.05, "r²SCAN-D4": 8.99, "B2GP-PLYP-D3(BJ)": 9.15, "CCSD(T)": 9.3}, "agreement": "They agree on its sign, and span 0.31 eV (3% of ωB97M-V's).", "of_which_eV": {"spin–orbit": 0.0}}, "adiabatic_ionisation_energy": {"eV": {"ωB97M-V": 8.59, "PBE0-D3(BJ)": 8.39, "r²SCAN-D4": 8.34, "B2GP-PLYP-D3(BJ)": 8.46, "CCSD(T)": 8.63}, "agreement": "They agree on its sign, and span 0.29 eV (3% of ωB97M-V's).", "of_which_eV": {"zero-point": -0.02, "spin–orbit": 0.0}}, "the_ion's_relaxation_from_the_neutral's_structure_in_ωB97M-V_eV": -0.62, "the_orbital_that_is_emptied_in_ωB97M-V": {"percent_on": {"P 3p": 68, "C 2p": 13, "P 3s": 10, "H 1s": 7}, "rms_radius_Å": 1.7, "without_that_electron_it_is_a": "doublet"}}, "attachment": {"notes": ["At the neutral's structure, PH2(tBu)⁻ isn't bound in these calculations, so no vertical affinity is given.", "No form of PH2(tBu)⁻ was found that holds its electron and lies less than 1 eV above PH2(tBu), in ωB97X-D3(BJ) and without zero-point energy."]}, "breaking": {"a_threshold_is": "The least energy that an electron has to bring, for two parts at rest in their lowest forms. An ion can appear later than that, since no barrier or rate of breaking is calculated, and attachment happens only at the molecule's resonances, which aren't calculated either. A negative threshold means that the step gives out energy. To break a bond into neutrals or an ion pair, an electron usually has to excite the molecule first, which can take several eV more than the energy given. Only the breaks that are listed were calculated, and another, such as one within a ligand or the loss of H2 or HX, may need less.", "breaks": [{"parts": [{"species": "PH(tBu)", "name": "(tert-butyl)hydridophosphorus", "spins": {"PH(tBu)": "doublet", "PH(tBu)⁺": "singlet", "PH(tBu)⁻": "singlet"}, "in_ωB97M-V_eV": {"adiabatic ionisation energy, to PH(tBu)⁺ (rearranged)": 6.68, "adiabatic electron affinity": 1.1}, "notes": ["PH(tBu)⁺ has 1 stretched or broken C–C bond (3.06 Å) and 1 new P–C contact at a bonding distance (1.79 Å).", "In the search's def2-SVP, the lowest form with the neutral's bonds is a triplet 2.2 eV higher, which may not be a minimum."]}, {"species": "H", "name": "hydrogen atom", "spins": {"H": "doublet", "H⁺": "singlet", "H⁻": "singlet"}, "in_ωB97M-V_eV": {"adiabatic ionisation energy": 13.45, "adiabatic electron affinity": 0.76}}], "thresholds": [{"bond dissociation energy at 0 K": "PH2(tBu) → PH(tBu) + H", "eV": {"ωB97M-V": 3.48, "PBE0-D3(BJ)": 3.32, "r²SCAN-D4": 3.31, "B2GP-PLYP-D3(BJ)": 3.36, "CCSD(T)": 3.45}, "agreement": "They agree on its sign, and span 0.17 eV (5% of ωB97M-V's).", "of_which_eV": {"zero-point": -0.28, "spin–orbit": 0.0}}, {"dissociative ionisation": "e⁻ + PH2(tBu) → PH(tBu)⁺ (rearranged) + H + 2 e⁻", "eV": {"ωB97M-V": 10.16, "PBE0-D3(BJ)": 9.97, "r²SCAN-D4": 9.92, "B2GP-PLYP-D3(BJ)": 10.01, "CCSD(T)": 10.21}, "agreement": "They agree on its sign, and span 0.29 eV (3% of ωB97M-V's).", "of_which_eV": {"zero-point": -0.29, "spin–orbit": 0.0}, "dissociation_energy_of_PH2(tBu)⁺_into_these_in_ωB97M-V_eV": 1.57}, {"dissociative ionisation": "e⁻ + PH2(tBu) → PH(tBu) + H⁺ + 2 e⁻", "eV": {"ωB97M-V": 16.93, "PBE0-D3(BJ)": 16.95, "r²SCAN-D4": 16.92, "B2GP-PLYP-D3(BJ)": 16.94, "CCSD(T)": 17.05}, "agreement": "They agree on its sign, and span 0.13 eV (1% of ωB97M-V's).", "of_which_eV": {"zero-point": -0.28, "spin–orbit": 0.0}, "dissociation_energy_of_PH2(tBu)⁺_into_these_in_ωB97M-V_eV": 8.34}, {"dissociative attachment": "e⁻ + PH2(tBu) → PH(tBu)⁻ + H", "eV": {"ωB97M-V": 2.38, "PBE0-D3(BJ)": 2.35, "r²SCAN-D4": 2.33, "B2GP-PLYP-D3(BJ)": 2.37, "CCSD(T)": 2.33}, "agreement": "They agree on its sign, and span 0.05 eV (2% of ωB97M-V's).", "of_which_eV": {"zero-point": -0.32, "spin–orbit": 0.0}}, {"dissociative attachment": "e⁻ + PH2(tBu) → PH(tBu) + H⁻", "eV": {"ωB97M-V": 2.72, "PBE0-D3(BJ)": 2.73, "r²SCAN-D4": 2.63, "B2GP-PLYP-D3(BJ)": 2.85, "CCSD(T)": 2.73}, "agreement": "They agree on its sign, and span 0.22 eV (8% of ωB97M-V's).", "of_which_eV": {"zero-point": -0.28, "spin–orbit": 0.0}}, {"ion pair": "e⁻ + PH2(tBu) → PH(tBu)⁺ (rearranged) + H⁻ + e⁻", "eV": {"ωB97M-V": 9.4, "PBE0-D3(BJ)": 9.39, "r²SCAN-D4": 9.24, "B2GP-PLYP-D3(BJ)": 9.5, "CCSD(T)": 9.49}, "agreement": "They agree on its sign, and span 0.26 eV (3% of ωB97M-V's).", "of_which_eV": {"zero-point": -0.29, "spin–orbit": 0.0}}]}, {"parts": [{"species": "PH2", "name": "phosphorus dihydride", "spins": {"PH2": "doublet", "PH2⁺": "singlet", "PH2⁻": "singlet"}, "in_ωB97M-V_eV": {"adiabatic ionisation energy": 9.68, "adiabatic electron affinity": 1.23}}, {"species": "tBu", "name": "tert-butyl radical", "spins": {"tBu": "doublet", "tBu⁺": "singlet", "tBu⁻": "singlet"}, "in_ωB97M-V_eV": {"adiabatic ionisation energy": 6.61, "adiabatic electron affinity": -0.14}}], "thresholds": [{"bond dissociation energy at 0 K": "PH2(tBu) → PH2 + tBu", "eV": {"ωB97M-V": 2.79, "PBE0-D3(BJ)": 2.6, "r²SCAN-D4": 2.41, "B2GP-PLYP-D3(BJ)": 2.7, "CCSD(T)": 2.81}, "agreement": "They agree on its sign, and span 0.40 eV (14% of ωB97M-V's).", "of_which_eV": {"zero-point": -0.26, "spin–orbit": 0.0}}, {"dissociative ionisation": "e⁻ + PH2(tBu) → PH2⁺ + tBu + 2 e⁻", "eV": {"ωB97M-V": 12.47, "PBE0-D3(BJ)": 12.6, "r²SCAN-D4": 12.57, "B2GP-PLYP-D3(BJ)": 12.5, "CCSD(T)": 12.6}, "agreement": "They agree on its sign, and span 0.13 eV (1% of ωB97M-V's).", "of_which_eV": {"zero-point": -0.26, "spin–orbit": 0.0}, "dissociation_energy_of_PH2(tBu)⁺_into_these_in_ωB97M-V_eV": 3.87}, {"dissociative ionisation": "e⁻ + PH2(tBu) → PH2 + tBu⁺ + 2 e⁻", "eV": {"ωB97M-V": 9.4, "PBE0-D3(BJ)": 9.35, "r²SCAN-D4": 9.19, "B2GP-PLYP-D3(BJ)": 9.41, "CCSD(T)": 9.61}, "agreement": "They agree on its sign, and span 0.42 eV (4% of ωB97M-V's).", "of_which_eV": {"zero-point": -0.25, "spin–orbit": 0.0}, "dissociation_energy_of_PH2(tBu)⁺_into_these_in_ωB97M-V_eV": 0.81}, {"dissociative attachment": "e⁻ + PH2(tBu) → PH2⁻ + tBu", "eV": {"ωB97M-V": 1.56, "PBE0-D3(BJ)": 1.46, "r²SCAN-D4": 1.29, "B2GP-PLYP-D3(BJ)": 1.6, "CCSD(T)": 1.6}, "agreement": "They agree on its sign, and span 0.31 eV (20% of ωB97M-V's).", "of_which_eV": {"zero-point": -0.28, "spin–orbit": 0.0}}, {"dissociative attachment": "e⁻ + PH2(tBu) → PH2 + tBu⁻", "eV": {"ωB97M-V": 2.92, "PBE0-D3(BJ)": 2.85, "r²SCAN-D4": 2.64, "B2GP-PLYP-D3(BJ)": 2.85, "CCSD(T)": 2.82}, "agreement": "They agree on its sign, and span 0.28 eV (10% of ωB97M-V's).", "of_which_eV": {"zero-point": -0.33, "spin–orbit": 0.0}}, {"ion pair": "e⁻ + PH2(tBu) → PH2⁻ + tBu⁺ + e⁻", "eV": {"ωB97M-V": 8.17, "PBE0-D3(BJ)": 8.21, "r²SCAN-D4": 8.07, "B2GP-PLYP-D3(BJ)": 8.31, "CCSD(T)": 8.4}, "agreement": "They agree on its sign, and span 0.33 eV (4% of ωB97M-V's).", "of_which_eV": {"zero-point": -0.27, "spin–orbit": 0.0}}]}], "notes": ["In ωB97M-V the lowest dissociative ionisation here is e⁻ + PH2(tBu) → PH2 + tBu⁺ + 2 e⁻, at 9.40 eV. It's the lowest in the other methods too.", "In ωB97M-V the lowest dissociative attachment here is e⁻ + PH2(tBu) → PH2⁻ + tBu, at 1.56 eV. It's the lowest in the other methods too."]}, "structures": [{"species": "PH2(tBu)", "spin": "singlet", "in_ωB97X-D3(BJ)": {"parts": [{"part": "P", "count": 1, "Hirshfeld_charge_e": 0.04}, {"part": "H", "count": 2, "distances_Å": {"P–H": 1.421}, "Hirshfeld_charge_e": -0.01}, {"part": "tBu", "count": 1, "distances_Å": {"P–C": 1.865}, "Hirshfeld_charge_e": -0.01}], "angles_degrees": {"C–P–H": [98], "H–P–H": [94]}, "zero_point_energy_eV": 3.823, "atoms_Å": "P 0.000 0.000 0.000; H -0.576 -0.170 1.288; H 1.190 0.590 0.503; C -0.846 2.624 0.639; C -0.887 1.571 -0.473; C -0.203 2.111 -1.737; C -2.341 1.190 -0.787; H -1.380 3.538 0.324; H -1.325 2.253 1.559; H 0.190 2.905 0.886; H -0.719 3.019 -2.093; H -0.219 1.369 -2.551; H 0.849 2.378 -1.541; H -2.394 0.432 -1.585; H -2.850 0.785 0.102; H -2.904 2.078 -1.122"}}, {"species": "PH2(tBu)⁺", "spin": "doublet", "⟨S²⟩_in_ωB97M-V": 0.75, "starts_relaxed": {"by the learned potential": 22, "by DFT": 2}, "in_ωB97X-D3(BJ)": {"parts": [{"part": "P", "count": 1, "Hirshfeld_charge_e": 0.49, "Hirshfeld_spin": 0.78}, {"part": "H", "count": 2, "distances_Å": {"P–H": 1.407}, "Hirshfeld_charge_e": 0.08, "Hirshfeld_spin": 0.04}, {"part": "tBu", "count": 1, "distances_Å": {"P–C": 1.818}, "Hirshfeld_charge_e": 0.35, "Hirshfeld_spin": 0.15}], "angles_degrees": {"C–P–H": [113], "H–P–H": [107]}, "zero_point_energy_eV": 3.802, "atoms_Å": "P 0.000 0.000 0.000; H -0.581 -0.540 1.162; H 1.343 0.292 0.301; C -0.839 2.446 0.486; C -0.914 1.421 -0.672; C -0.190 1.924 -1.927; C -2.358 0.987 -0.957; H -1.380 3.346 0.147; H -1.334 2.089 1.402; H 0.193 2.749 0.719; H -0.703 2.831 -2.280; H -0.219 1.182 -2.740; H 0.859 2.192 -1.723; H -2.407 0.238 -1.761; H -2.857 0.587 -0.061; H -2.924 1.872 -1.286"}}], "run_times": ["ωB97X-D3(BJ) relaxations of a neutral species, with its vibrations, and its single points in four functionals and with spin–orbit coupling, and its ions at that structure, its Hartree–Fock orbitals and its dipole in small fields, in PySCF, 5 runs (1 to 16 atoms): 6 to 479 s each on 4 vCPUs (AMD EPYC).", "CCSD(T) in a quadruple-zeta basis, in PySCF, 12 runs (13 to 16 atoms): 47 to 1,175 s each on 8 vCPUs (AMD EPYC).", "search over the ions' shapes, conformers and spins, with the learned potential OrbMol-v2, 4 runs (3 to 16 atoms): 16 to 76 s each on 4 vCPUs (AMD EPYC).", "ωB97X-D3(BJ) relaxations of a cation, with its vibrations, and its single points in four functionals and with spin–orbit coupling, in PySCF, 5 runs (1 to 16 atoms): 4 to 549 s each on 4 vCPUs (AMD EPYC).", "ωB97X-D3(BJ) relaxations of an anion, in PySCF (16 atoms): 119 s on 4 vCPUs (AMD EPYC).", "ωB97X-D3(BJ) relaxations of an anion, with its vibrations, and its single points in four functionals and with spin–orbit coupling, in PySCF, 4 runs (1 to 15 atoms): 4 to 326 s each on 4 vCPUs (AMD EPYC).", "CCSD(T) in a quadruple-zeta basis, in PySCF, 6 runs (1 to 3 atoms): 4 to 12 s each on 4 vCPUs (AMD EPYC)."]}